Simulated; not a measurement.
{"formula": "Mg13Ag3", "space_group": "P-6m2", "property": "orbital make-up of the electronic states", "method": {"name": "r²SCAN, with Löwdin's projections of the states", "program": "our DFT code", "known_error": "In our tests on 61 crystals, our DFT code and VASP agreed within 0.05 eV on a centre and 1 point on a share nine times in ten, but another choice of orbitals often changes a share by 10 to 60% of itself, and typically moves a centre by 0.1 eV, or by 0.3 for an early metal's d and 0.7 for a metal's p."}, "notes": ["Our DFT code projects the states on free atoms' orbitals, made orthogonal by Löwdin's method, and our own script averages over energy, so counts and shares are approximate.", "A shell's centre is the mean energy of the middle 80% of its filled states, over all its element's atoms, and its marks are the means around their 10% and 90% points. Its count includes its share of the bonds, so a formally empty shell has one too.", "Energies are from the Fermi level, and states are counted down to −12 eV. A shell may have gaps between its marks, so its centre is a mean and needn't be a level. Weight in a distant band can pull a mark far out, and the centre too.", "Densities of states are of both spins, and are converged to about 5%, except beside narrow peaks and in dips. Those at the Fermi level are averaged over about 0.1 eV, so beside a steep edge they take in its tail."], "caution": "Some of these results are doubtful; see the notes after them.", "structure": {"cell": {"a": 6.194, "c": 9.843}, "sites": [["Mg", "1a", 0, 0, 0], ["Mg", "3j", 0.497, 0.503, 0], ["Mg", "3k", 0.4945, 0.5055, 0.5], ["Mg", "6n", 0.8362, 0.1638, 0.2564], ["Ag", "1b", 0, 0, 0.5], ["Ag", "2h", "1/3", "2/3", 0.2483]], "relaxed_in": "r²SCAN", "starting_structure": "a calculated one from the Alexandria database"}, "values": {"filled_shells": {"Ag 4d": {"electrons_per_atom": 9.9, "centre_eV": -5.23, "lower_mark_eV": -5.5, "upper_mark_eV": -4.8}}, "states_at_the_fermi_level_per_eV_per_atom": 0.29, "mean_states_per_eV_per_atom_in_ranges_from_the_fermi_level": {"−1.5 to 0 eV": 0.36, "−0.3 to 0 eV": 0.33, "0 to 0.3 eV": 0.26, "0 to 1.5 eV": 0.32}, "shares_at_the_fermi_level_percent": {"Ag 4d": 1, "the rest": 99}, "states_at_the_fermi_level_per_eV_per_atom_of_its_element": {"Ag 4d": 0.021}}, "ground_state": {"method": "r²SCAN", "program": "our DFT code", "energy_above_hull_meV_per_atom": 29, "magnetic_order": "none"}, "notes_on_the_results": {"notes": ["Within 1.5 eV of the Fermi level the density of states, per eV and atom and averaged over about 0.1 eV, is highest (0.44) at the upper end of that range. Within 1.5 eV of the Fermi level it is lowest (0.25) at +0.15 eV.", "The rest of the states lies in shells that aren't named, such as most elements' outer s, or in no orbital, as between the atoms. At the Fermi level it is so large that the named shells are a poor description. Most metals' empty p shells aren't projected on, so their neighbours' counts and shares take in part of that weight.", "The remaining notes are on the crystal's structure and ground state.", "The crystal's relaxation began in space group Amm2 with 16 atoms in the primitive cell, and ended within 0.03 Å of the higher symmetry of space group P-6m2."]}, "run_times": {"this_property": ["Our DFT code, r²SCAN single point with density of states (16 atoms, 196 k-points, 1,008-point k-mesh for the density of states): 77 s on 16 vCPUs (AMD EPYC)."]}}